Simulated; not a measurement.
{"formula": "As2S5", "space_group": "Fdd2", "property": "spontaneous polarisation and its reversal", "method": {"name": "r²SCAN+rVV10, with a search for a non-polar structure from which the Berry phase could be followed, at 0 K", "program": "The DFT code, with our own scripts for that search", "known_error": "The error of these figures isn't known, since our tests against measurement counted no such run."}, "notes": ["Of six far references that were found, DFT was given only the one that a learned potential, PET-OMat, chose after relaxing each itself. No value here is the potential's.", "References were sought only in the crystal's primitive cell. An antipolar order that needs a larger cell wasn't tried, and could lie far lower, even below the crystal.", "The search can miss a real ferroelectric, as in our tests it did NaNO₂, which reverses by turning its groups.", "The remaining notes are on the crystal's structure and ground state.", "The gap in r²SCAN+rVV10 is typically 20 to 30% too narrow, by our tests."], "caution": "Some of these results are doubtful; see the notes after them.", "structure": {"cell": {"a": 10.82, "b": 22.8, "c": 6.249}, "sites": [["As", "16b", 0.0808, 0.0623, 0], ["S", "8a", 0, 0, 0.2463], ["S", "16b", 0.0248, 0.1501, 0.1467], ["S", "16b", 0.0815, 0.4423, 0.2496]], "relaxed_in": "r²SCAN+rVV10", "starting_structure": "a calculated one from the Open Quantum Materials Database"}, "values": {"spontaneous_polarisation_μC_per_cm2": null, "switching_barrier_upper_bound_meV_per_atom": null, "polar_well_depth_upper_bound_meV_per_atom": null, "ideal_switching_field_upper_bound_MV_per_cm": null}, "ground_state": {"method": "r²SCAN+rVV10", "program": "dft", "energy_above_hull_meV_per_atom": 65, "magnetic_order": "none"}, "notes_on_the_results": {"notes": ["This run failed a check, so its figures are only in these notes, as calculated, and aren't given as values. The non-polar structure that was found is so distant that, without a firm path to it, it says little of the polar well.", "No polarisation or barrier is given. The reference is a non-polar structure halfway to the reversed crystal, but it has no gap, or one under 0.15 eV, in r²SCAN+rVV10 (whose gaps are usually too narrow). Each atom is taken straight to a nearby place of its kind in the reversed copy, so routes on which a group turns far, and most on which layers slide, aren't tried.", "Relaxed with its symmetry held, the reference has space group Fddd, and came out 674 meV per atom above the crystal.", "With its own axes and origin (choice 2), it has a = 6.225 Å, b = 8.89 Å and c = 23.99 Å, with As at 16c (0, 0, 0), S at 8b (0.125, 0.125, 0.625), S at 16g (0.125, 0.125, 0.0828) and S at 16g (0.125, 0.125, 0.53).", "The reference lies so high that it says little of how firmly the crystal is polar, and no depth is given for the polar well.", "The search found only far references, which take a large shear, or a shift of over 1.2 Å for some atom or 0.56 Å as a root mean square. A real crystal may well not switch by so long a route."]}, "run_times": {"this_property": ["The learned potential PET-OMat, screening of polarisation-switching paths (14 atoms, 6 paths): 30 s on 4 vCPUs (AMD EPYC).", "r²SCAN+rVV10 relaxation, 3 runs (14 atoms): from 12 s (147 k-points, 7 steps) to 21 s (24 k-points, 24 steps) on 16 vCPUs (AMD EPYC), summing to 49 s.", "r²SCAN+rVV10 single point (14 atoms, 297 k-points): 11 s on 16 vCPUs (AMD EPYC).", "Together these used 18 vCPU-minutes."]}}